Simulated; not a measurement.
{"formula": "PaRuRh2H", "space_group": "P4/mmm", "property": "band gap", "method": {"name": "HSE06, without phonons or spin–orbit coupling", "program": "dft", "known_error": "In our tests HSE06 closed several narrow gaps, of up to 0.3 eV, and an optical one of 0.75 eV. A zero can also be false where the real crystal has a lower symmetry."}, "notes": ["The remaining notes are on the crystal's structure and ground state.", "Few compounds of Pa have been made, so a missing competing phase is likelier than usual.", "DFT can miss strong correlation in the 5f bands of protactinium, so the real states at the Fermi level may be quite different."], "values": {"band_gap_eV": 0.0, "band_gap_with_spin_orbit_eV": null}, "structure": {"cell": {"a": 4.022, "c": 4.15}, "sites": [["Pa", "1a", 0, 0, 0], ["Ru", "1c", 0.5, 0.5, 0], ["Rh", "2e", 0, 0.5, 0.5], ["H", "1d", 0.5, 0.5, 0.5]], "relaxed_in": "r²SCAN", "starting_structure": "a calculated one from the Alexandria database"}, "ground_state": {"method": "r²SCAN", "program": "dft", "energy_above_hull_meV_per_atom": 12, "band_gap_eV": 0.0, "band_gap_with_spin_orbit_eV": 0.0, "magnetic_order": "none"}, "notes_on_the_results": {"notes": ["HSE06 with spin–orbit coupling wasn't run, since so plain a metal would have no gap with it either."]}, "run_times": {"this_property": ["HSE06 single point with band energies (5 atoms, 250 k-points, bands at 7 k-points): 94 s on 16 vCPUs (Intel Xeon).", "HSE06 single point (5 atoms, 250 k-points): 34 s on 16 vCPUs (Intel Xeon).", "Together these used 34 vCPU-minutes."]}}